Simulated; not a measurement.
{"formula": "SnS2", "space_group": "P6_3/mmc", "property": "orbital make-up of the electronic states", "method": {"name": "r²SCAN+rVV10, with Löwdin's projections of the states", "program": "our DFT code", "known_error": "In our tests on 61 crystals, our DFT code and VASP agreed within 0.05 eV on a centre and 1 point on a share nine times in ten, but another choice of orbitals often changes a share by 10 to 60% of itself, and typically moves a centre by 0.1 eV, or by 0.3 for an early metal's d and 0.7 for a metal's p."}, "notes": ["Our DFT code projects the states on free atoms' orbitals, made orthogonal by Löwdin's method, and our own script averages over energy, so counts and shares are approximate.", "A shell's centre is the mean energy of the middle 80% of its filled states, over all its element's atoms, and its marks are the means around their 10% and 90% points. Its count includes its share of the bonds, so a formally empty shell has one too.", "Energies are from the valence-band top, and states are counted down to −17 eV. A shell may have gaps between its marks, so its centre is a mean and needn't be a level. Weight in a distant band can pull a mark far out, and the centre too.", "The shares of the highest filled and the lowest empty state are means over any states that are degenerate with them. Those within 0.3 eV can differ, since a flatter band nearby can outweigh that state.", "The rest of the states lies in shells that aren't named, such as most elements' outer s, or in no orbital, as between the atoms.", "These states are calculated without spin–orbit coupling, which would split Sn 5p.", "The remaining notes are on the crystal's structure and ground state.", "The gap in r²SCAN+rVV10 is typically 20 to 30% too narrow, by our tests."], "caution": "The crystal's structure or ground state is in some doubt; see the notes after the results.", "values": {"filled_shells": {"Sn 5s": {"electrons_per_atom": 1.2, "centre_eV": -7.42, "lower_mark_eV": -13.4, "upper_mark_eV": -5.1}, "Sn 5p": {"electrons_per_atom": 2.0, "centre_eV": null, "lower_mark_eV": null, "upper_mark_eV": -1.7}, "S 3p": {"electrons_per_atom": 4.5, "centre_eV": -1.78, "lower_mark_eV": -5.0, "upper_mark_eV": -0.2}}, "shares_within_0.3_eV_of_the_valence_band_top_percent": {"S 3p": 97, "Sn 5p": 1, "the rest": 2}, "shares_within_0.3_eV_of_the_conduction_band_bottom_percent": {"S 3p": 52, "Sn 5s": 38, "Sn 5p": 1, "the rest": 9}, "shares_of_the_highest_filled_state_percent": {"S 3p": 98, "the rest": 2}, "shares_of_the_lowest_empty_state_percent": {"S 3p": 52, "Sn 5s": 39, "the rest": 9}}, "structure": {"cell": {"a": 3.652, "c": 13.408}, "sites": [["Sn", "2a", 0, 0, 0], ["S", "4f", "1/3", "2/3", 0.1095]], "relaxed_in": "r²SCAN+rVV10", "starting_structure": "a calculated one from the Open Quantum Materials Database"}, "ground_state": {"method": "r²SCAN+rVV10", "program": "our DFT code", "energy_above_hull_meV_per_atom": 26, "magnetic_order": "none"}, "notes_on_the_results": {"notes": ["Part of Sn 5p lies far down, among the s bands, which pull its lower mark down to −12.6 eV, and can pull its centre too, which comes out at −5.51 eV, so neither is given as a value.", "The remaining notes are on the crystal's structure and ground state.", "The crystal's relaxation moved far from the starting structure.", "The crystal lies 26 meV per atom above another structure of this formula, a measured one (COD 7038079) in space group P-3m1."]}, "run_times": {"this_property": ["Our DFT code, r²SCAN+rVV10 single point with density of states (6 atoms, 192 k-points, 1,620-point k-mesh for the density of states): 6 s on 16 vCPUs (AMD EPYC)."]}}